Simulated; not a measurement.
{"property": "core-level binding energies and their shifts (XPS)", "surface": "amorphous Al₂O₃ with 7.2 F per nm²", "species": "BCl3 (boron trichloride), after a reaction on the surface. It is split into BCl2 (bonded to the surface's O) and Cl (bonded to the surface's Al). Within the adsorbate 1 B–Cl bond opened. Within the slab 2 Al–O and 1 Al–F bonds opened and 2 Al–F bonds formed.", "structure_from": "r²SCAN+rVV10 in our DFT code relaxed it, after a search with a learned potential. That search was for the whole adsorbate and met this product on the way, so other products may lie lower, and the barrier to it wasn't calculated. In that functional it lies at -2.09 eV from the clean slab and the free adsorbate.", "series": ["Core levels of the products of the adsorption of chlorinating gases on amorphous Al₂O₃ with 7.2 F per nm², changing the gas", "Core levels of the products of the adsorption of BCl3 on amorphous Al₂O₃, changing how the surface is ended"], "slab": "The slab was cut from a glass that the learned potential PET-MAD-S 1.6 quenched from the melt, and that r²SCAN+rVV10 relaxed to zero stress. Its lower part is held, and carries three split water molecules. That potential placed the water, and annealed the slab, and r²SCAN+rVV10 then chose among several forms. The top's F atoms took the places of the hydroxyls from four split water molecules. Here its cell has 36 Al, 53 O, 8 F, 6 H, B and 3 Cl in all, on 1.11 nm², which makes 0.90 of the added species per nm². This is one patch of 1.1 nm² of one glass, whose sites differ from each other and from other patches'. The clean face is metastable, as a rearranged form of a slab of 103 atoms lies about 1.2 eV lower in r²SCAN+rVV10.", "definition": "A binding energy is the energy that takes one electron out of that atom's core shell, with the other electrons relaxed and the nuclei held, as in the main line of an X-ray photoelectron spectrum (XPS). It counts from the clean face's vacuum level, with the substrate's own lines held where they are on the clean face, as spectra are aligned in practice. A measured spectrum counts from the sample's Fermi level, and so lies several eV lower, so it's the distances between the lines here, the substrate's included, that compare with one. A shift is this line less the other, so that a positive one is a higher binding energy. Its initial-state part is the change in the depth of the shell's Kohn–Sham level without a hole, and its final-state part is the rest, which is negative where the hole is better screened. Satellites, multiplets and vibrations are left out.", "method": "Plane-wave PAW DFT in VASP 6.6.1, in r²SCAN, HSE06 and PBEsol, all on that one structure, with a cutoff of 450 eV, real-space projectors, Gaussian smearing of 0.05 eV, the Γ point, and the Coulomb kernel cut off across the vacuum. The PAW files are Al_GW, O, F, H, B and Cl_GW. Each energy is the difference of two self-consistent total energies, with and without the hole (ΔSCF). The hole is spherical and has no spin, and the rest of the core is frozen. The runs have no spin. The electron leaves the slab. Our own classical correction turns the thin slab, with a hole in every cell, into a thick solid with one hole. It treats the hole as a charge in a layered dielectric (after Komsa and Pasquarello, Phys. Rev. Lett. 110, 095505, 2013), whose permittivity is the slab's own answer to a field in r²SCAN. With a hole the bands' fillings are held, with few or no empty bands, so VASP's warnings of too few bands and of their order are expected. The energy is minimised until a step gains under 3 meV, or for at most 16 steps (twice, if those still gain over 30), in PBEsol from the ground state's orbitals, and then in each other functional from the last one's. That aims at the state which grows out of the ground state, though where the hole pulls an empty level down, electrons can drift into it. Charges are Bader's, from critic2, and count the hole's own. They're only a rough guide to a shift, since a hole makes its atom's basin swell, and the border between two atoms of one element moves easily. So a species' gain of Bader electrons overstates what the hole draws from the slab, most of all where its atom is bonded to the surface. A bond here is a distance within about 0.4 Å of the sum of two covalent radii.", "scale": "The calculation gives only differences, so each functional is made to match one measured line of each element, which no shift depends on: B 1s at 199.98 eV in BCl3 gas (as given by Beach, 1985); Cl 2p3/2 at 207.39 eV in HCl gas (as given by Beach, 1985); O 1s at 539.9 eV in H2O gas (as given by Ozaki et al., 2016); Al 2p3/2 at 72.7 eV from the Fermi level in aluminium (as given by Preobrajenski et al., 2021), with HSE06 made to match r²SCAN on AlCl3 gas instead; F 1s at 694.31 eV in HF gas (as given by Beach, 1985). ", "known_errors": "Our lab check was on OH, water and small molecules on oxides, half of them on TiO₂. r²SCAN missed 14 measured shifts between two lines of one element in one sample by 0.30 eV on average, or 11% of their mean size (HSE06 by 0.31 eV and PBEsol by 0.29 eV), and by 1.1 at most, and had the right sign in 14 of the 14 of 0.2 eV or more. It missed 4 distances between lines of unlike elements by 0.34 eV on average, or 0.16% (HSE06 by 0.26 eV and PBEsol by 0.53 eV), and by 0.5 at most. That met our own marks. It had no case like this one, with such a species on this sort of substrate, so these values' errors may be larger. The scale of Al is set in a metallic crystal, and carries over to other materials less well. On such scales r²SCAN's binding energies of gases were off from measurements by -0.1 to +0.1 eV for Sn, -1.2 to -0.3 eV for Ti, -1.1 to -0.3 eV for Cr, +0.3 to +0.4 eV for Fe and +0.2 to +0.9 eV for Co (at most 0.3%), and no other element was tested. A distance between such a line and another element's has that error too, and shifts between like compounds should be surer. On the molecules by which we chose the PAW files, r²SCAN's shifts differed on average from those of all-electron PySCF, whose whole core relaxes, by 0.10 eV for B (3%; 5 molecules; 0.12 eV in the final-state part alone), 0.09 eV for Cl (3%; 7 molecules; 0.03 eV in the final-state part alone), 0.03 eV for O (2%; 8 molecules; 0.05 eV in the final-state part alone), 0.15 eV for Al (6%; 6 molecules; 0.09 eV in the final-state part alone) and 0.03 eV for F (3%; 8 molecules; 0.01 eV in the final-state part alone). In tests on a few insulators and semiconductors, a line moved by 0.03 eV on average and 0.16 at most with the holes twice as far apart, at the same coverage (21 holes, in PBEsol); by 0.03 eV on average and 0.10 at most with a thicker slab (9 holes, in PBEsol); by 0.01 eV on average and 0.08 at most with a finer k-mesh (15 holes, in PBEsol); by 0.03 eV on average and 0.13 at most with a cutoff of 600 eV and exact projectors (9 holes, in r²SCAN). Between our thin slabs of one compound, the distance of the substrate's own lines from each other varies by up to about 0.4 eV (0.7 in SrTiO₃). No shift of a surface species from a free molecule was checked against measurements, and such a one also has the error of the face's vacuum level. The lines are for this coverage, and include the field of the species in the other cells. In three PBEsol tests outside metals, a quarter of the coverage moved a line by 0.14 to 0.37 eV, or 14 to 27% of the species' change to the vacuum level. A line also depends on its structure: bonds 0.02 Å shorter moved one molecule's Hf 4f by 0.22 eV.", "substrate": {"about": "Its own lines are of a hole on one atom near the clean slab's middle, which is only 5 Å under its outermost atoms, moved by their initial-state shifts to the mean of that element's atoms there.", "binding_energy_eV": {"Al 2p3/2": {"r²SCAN": 81.18, "HSE06": 81.2, "PBEsol": 80.92}, "O 1s": {"r²SCAN": 537.72, "HSE06": 537.72, "PBEsol": 537.74}}, "standard_deviation_of_those_atoms'_levels_in_r²SCAN_eV": {"Al": 0.41, "O": 0.36}, "electronic_permittivity_in_the_slab's_middle_in_r²SCAN": 2.7, "change_of_the_vacuum_level_from_the_clean_face's_in_r²SCAN_eV": 0.0}, "lines": [{"line": "B 1s", "atom": "B1", "which_is": "B in BCl2, bonded to 2 Cl, and to O of the surface", "atoms_like_it_with_itself": 1, "bond_lengths_ang": {"Cl": [1.75, 1.84], "surface O": [1.31]}, "height_over_the_clean_face's_outermost_heavy_atom_ang": 0.7, "binding_energy_eV": {"r²SCAN": 199.26, "HSE06": 199.25, "PBEsol": 199.18}, "shifts": [{"from": "free BCl3's B bonded to 3 Cl", "eV": {"r²SCAN": -0.72, "HSE06": -0.73, "PBEsol": -0.8}, "initial-state_part_in_r²SCAN_eV": -0.21, "final-state_part_in_r²SCAN_eV": -0.51}], "in_r²SCAN": {"bader_charge_without_and_with_the_hole_e": [2.18, 1.24], "species'_gain_of_bader_electrons_with_the_hole": 0.48, "correction_for_the_hole's_images_already_included_eV": 3.1}}, {"line": "Cl 2p3/2", "atom": "Cl2", "which_is": "Cl, bonded to Al of the surface", "atoms_like_it_with_itself": 1, "bond_lengths_ang": {"surface Al": [2.09]}, "height_over_the_clean_face's_outermost_heavy_atom_ang": 0.2, "binding_energy_eV": {"r²SCAN": 205.38, "HSE06": 205.37, "PBEsol": 205.35}, "shifts": [{"from": "free BCl3's Cl bonded to B", "eV": {"r²SCAN": -1.5, "HSE06": -1.52, "PBEsol": -1.51}, "initial-state_part_in_r²SCAN_eV": -0.62, "final-state_part_in_r²SCAN_eV": -0.88}], "in_r²SCAN": {"bader_charge_without_and_with_the_hole_e": [-0.79, 0.05], "species'_gain_of_bader_electrons_with_the_hole": 0.14, "correction_for_the_hole's_images_already_included_eV": 2.97}}, {"line": "Cl 2p3/2", "atom": "Cl3", "which_is": "Cl in BCl2, bonded to B", "atoms_like_it_with_itself": 1, "bond_lengths_ang": {"B": [1.75]}, "height_over_the_clean_face's_outermost_heavy_atom_ang": 2.3, "binding_energy_eV": {"r²SCAN": 205.95, "HSE06": 205.96, "PBEsol": 205.9}, "shifts": [{"from": "free BCl3's Cl bonded to B", "eV": {"r²SCAN": -0.93, "HSE06": -0.93, "PBEsol": -0.97}, "initial-state_part_in_r²SCAN_eV": -0.17, "final-state_part_in_r²SCAN_eV": -0.76}], "in_r²SCAN": {"bader_charge_without_and_with_the_hole_e": [-0.7, 0.07], "species'_gain_of_bader_electrons_with_the_hole": 0.15, "correction_for_the_hole's_images_already_included_eV": 3.22}}, {"line": "Cl 2p3/2", "atom": "Cl4", "which_is": "Cl in BCl2, bonded to B", "atoms_like_it_with_itself": 1, "bond_lengths_ang": {"B": [1.84]}, "height_over_the_clean_face's_outermost_heavy_atom_ang": -0.6, "binding_energy_eV": {"r²SCAN": 206.03, "HSE06": 206.04, "PBEsol": 205.96}, "shifts": [{"from": "free BCl3's Cl bonded to B", "eV": {"r²SCAN": -0.84, "HSE06": -0.85, "PBEsol": -0.91}, "initial-state_part_in_r²SCAN_eV": 0.31, "final-state_part_in_r²SCAN_eV": -1.15}], "in_r²SCAN": {"bader_charge_without_and_with_the_hole_e": [-0.72, 0.02], "species'_gain_of_bader_electrons_with_the_hole": 0.14, "correction_for_the_hole's_images_already_included_eV": 2.97}}, {"line": "O 1s", "atom": "O5", "which_is": "surface O bonded to Al, and to B of the species", "atoms_like_it_with_itself": 1, "bond_lengths_ang": {"Al": [1.72], "species B": [1.31]}, "height_over_the_clean_face's_outermost_heavy_atom_ang": 0.3, "binding_energy_eV": {"r²SCAN": 538.26, "HSE06": 538.23, "PBEsol": 538.24}, "shifts": [{"from": "the substrate's own line", "eV": {"r²SCAN": 0.54, "HSE06": 0.51, "PBEsol": 0.5}, "initial-state_part_in_r²SCAN_eV": -0.09, "final-state_part_in_r²SCAN_eV": 0.63}], "in_r²SCAN": {"bader_charge_without_and_with_the_hole_e": [-1.6, -0.9], "correction_for_the_hole's_images_already_included_eV": 3.05}}, {"line": "Al 2p3/2", "atom": "Al6", "which_is": "surface Al bonded to 2 O and F, and to Cl of the species", "atoms_like_it_with_itself": 1, "bond_lengths_ang": {"O": [1.74, 1.8], "F": [1.78], "species Cl": [2.09]}, "height_over_the_clean_face's_outermost_heavy_atom_ang": -1.6, "binding_energy_eV": {"r²SCAN": 81.38, "HSE06": 81.37, "PBEsol": 81.11}, "shifts": [{"from": "the substrate's own line", "eV": {"r²SCAN": 0.2, "HSE06": 0.17, "PBEsol": 0.19}, "initial-state_part_in_r²SCAN_eV": 0.01, "final-state_part_in_r²SCAN_eV": 0.19}], "in_r²SCAN": {"bader_charge_without_and_with_the_hole_e": [2.47, 2.87], "correction_for_the_hole's_images_already_included_eV": 2.81}}, {"line": "F 1s", "atom": "F7", "which_is": "surface F bonded to 2 Al", "atoms_like_it_with_itself": 1, "bond_lengths_ang": {"Al": [1.81, 1.9]}, "height_over_the_clean_face's_outermost_heavy_atom_ang": 0.2, "binding_energy_eV": {"r²SCAN": 693.03, "HSE06": 692.97, "PBEsol": 692.94}, "in_r²SCAN": {"bader_charge_without_and_with_the_hole_e": [-0.87, -0.03], "correction_for_the_hole's_images_already_included_eV": 2.96}}, {"line": "F 1s", "atom": "F8", "which_is": "surface F bonded to 2 Al", "atoms_like_it_with_itself": 1, "bond_lengths_ang": {"Al": [1.78, 1.92]}, "height_over_the_clean_face's_outermost_heavy_atom_ang": -2.4, "binding_energy_eV": {"r²SCAN": 693.03, "HSE06": 692.93, "PBEsol": 692.85}, "in_r²SCAN": {"bader_charge_without_and_with_the_hole_e": [-0.9, -0.08], "correction_for_the_hole's_images_already_included_eV": 2.74}}, {"line": "Al 2p3/2", "atom": "Al9", "which_is": "surface Al bonded to 2 F and 3 O", "atoms_like_it_with_itself": 2, "bond_lengths_ang": {"F": [1.82, 1.9], "O": [1.83, 1.84, 1.86]}, "height_over_the_clean_face's_outermost_heavy_atom_ang": -1.6, "binding_energy_eV": {"r²SCAN": 81.98, "HSE06": 81.98, "PBEsol": 81.64}, "shifts": [{"from": "the substrate's own line", "eV": {"r²SCAN": 0.8, "HSE06": 0.78, "PBEsol": 0.72}, "initial-state_part_in_r²SCAN_eV": 0.52, "final-state_part_in_r²SCAN_eV": 0.28}], "in_r²SCAN": {"bader_charge_without_and_with_the_hole_e": [2.52, 2.98], "correction_for_the_hole's_images_already_included_eV": 2.76}}], "agreement_of_the_functionals": {"shifts_whose_sign_they_agree_on": 7, "shifts_whose_sign_they_disagree_on": 0, "their_mean_span": "0.05 eV, or 6% of the shifts' mean size"}, "clean_face's_top_atoms'_binding_energies_in_r²SCAN_eV": ["F bonded to 2 Al, 0.0 Å deep: 692.31", "F bonded to 2 Al, 1.3 Å deep: 693.33", "Al bonded to 2 F and 2 O, 1.0 Å deep: 81.18", "Al bonded to 2 F and 2 O, 2.4 Å deep: 81.94", "O bonded to 3 Al, 2.1 Å deep: 537.58", "O bonded to 3 Al, 2.3 Å deep: 538.76", "F bonded to Al, 0.5 Å deep: 690.53", "F bonded to Al, 1.5 Å deep: 691.86", "Al bonded to 2 F and 3 O, 1.5 Å deep: 81.08", "Al bonded to F and 4 O, 2.0 Å deep: 82.10", "Al bonded to 4 O and 2 F, 2.7 Å deep: 81.97", "Al bonded to 4 O, 2.9 Å deep: 80.53", "Al bonded to 4 O, 2.7 Å deep: 81.53"], "structure": {"about": "In Å, with z along the outward normal. The atoms with lines are numbered, and the rest of the species and the slab's nearest atoms follow.", "cell_ang": [[10.363, 0.0, 0.0], [-0.074, 10.699, 0.0], [0.0, 0.0, 24.0]], "atoms": ["B1 0.00 0.00 0.00", "Cl2 -2.09 -2.37 -0.43", "Cl3 0.37 -0.55 1.62", "Cl4 1.21 -0.57 -1.26", "O5 -1.00 0.79 -0.32", "Al6 -2.62 -1.52 -2.26", "F7 -2.72 3.45 -0.49", "F8 -1.10 -1.12 -3.09", "Al9 -2.88 3.94 -2.31", "Al -1.25 2.44 -0.76", "O -3.57 -0.12 -2.63", "O -3.81 -2.54 -3.15", "F -1.49 5.05 -1.97", "O -4.32 2.88 -2.71", "O -1.78 2.47 -2.44", "O -4.00 5.28 -2.95", "Al 0.46 -0.58 -4.06", "O -1.81 4.17 -4.33", "O -0.59 -0.49 -5.57", "O 0.96 -2.29 -4.22", "F 0.18 1.10 -3.65", "Al -4.70 -1.06 -3.87", "Al -5.34 4.15 -3.40", "F 0.05 3.32 -0.26", "Al -3.74 1.41 -3.48", "Al -0.50 5.16 -3.47", "O -1.54 -3.93 -3.87", "Al -0.26 -3.33 -4.88", "Al -0.92 2.49 -4.04", "Al -3.31 -4.05 -3.88", "Al -2.28 0.07 -5.74", "O -3.40 -1.21 -5.30", "O -2.38 1.44 -4.64"]}, "run_times": ["the ground state of a slab in VASP, in PBEsol and then r²SCAN and then HSE06, with its answer to a field (107 atoms): 741 s on 16 vCPUs (AMD EPYC).", "a core hole of a slab in VASP, in PBEsol and then r²SCAN and then HSE06, 9 runs (107 atoms): 321 to 615 s each on 16 vCPUs (AMD EPYC, Intel Xeon)."]}